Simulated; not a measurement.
{"material": "amorphous SiO₂/largely crystalline HfO₂ with an oxide layer of 75% Ta and 25% Ba", "family": "dipole layers between amorphous silica and largely crystalline hafnia", "design": {"dopant": "Ta", "codopant": "Ba", "share": 25}, "added_cations_1e14_per_cm2": {"Ba": 1.81, "Ta": 5.44}, "method": "Learned potentials made this structure. NEP89 quenched the two films, and PET-MAD relaxed them, and then, with every mass set to 25 u, melted the middle of the stack at 5000 K, held it at 3200 K for 4.5 ps, cooled it to 1400 K in 9 ps and then to 100 K, and relaxed it. r²SCAN at 500 eV (PAW, Γ point, dipole correction) then relaxed it for up to 12 steps, towards 0.12 eV/Å. Atoms tagged 0 stayed where the potentials put them, and those tagged 2 moved as one body. The undoped stacks' and crystalline oxides' values were calculated beforehand in the DFT code, with the same PAW files. A threshold shift is the vacuum step of a blank, which is the same stack with a layer of HfO₂, less this stack's.", "check_against_measurements": "This method missed its check: for six elements, differences between mean shifts were 0.32 V off, where 0.25 was allowed and predicting no change gives 0.44. That supports a large change's direction, and not its size. The other quantities are unchecked. No measured shift was compared for Ba.", "limits": "There is no silicon channel, gate metal or fixed charge, and the layer was put at the interface by hand. The potentials have no explicit long-range electrostatics. PET-MAD's energies favour large dipoles more than r²SCAN's do, so it probably exaggerates differences between layers. The slab's free faces can set its gap. The melt's height is fixed by an assumed volume for each oxide, which the added thickness mostly repeats.", "note": "This is one small glass. Its step scatters from glass to glass by 0.6 to 1.2 V, depending on the layer, so only the mean of many is a prediction. A state's shares are as the DFT code divides it among the atoms, and another division would give other shares.", "zero_of_the_shifts": "The blank only adds HfO₂ to HfO₂, which should shift nothing, yet its vacuum step lies 0.26 ± 0.05 V from that of the stack with no layer, for an unknown cause. So the zero of these shifts is unsure by about that much, and those from the blank were mostly more negative than the measured ones.", "threshold_shift_of_all_cells_V": {"mean": -0.51, "standard_error": 0.082, "cells": 127, "mean_from_the_stack_with_no_layer": -0.246}, "r2SCAN": {"vacuum_step_hafnia_less_silica_eV": -1.368, "slab_gap_eV": 3.711, "highest_filled_state_shares": {"O": 0.94, "Si": 0.0, "Hf": 0.04, "Ta": 0.01, "Ba": 0.01}, "lowest_empty_state_shares": {"O": 0.33, "Si": 0.0, "Hf": 0.05, "Ta": 0.62, "Ba": 0.0}, "threshold_shift_V": -0.276, "largest_force_left_eV_per_angstrom": 0.094, "dopants": {"Ba": {"effective_coordination_number": 6.05, "oxygen_bond_angstrom": 2.751, "share_of_its_oxygens_on_Si": 0.46, "share_of_its_oxygens_on_Hf": 0.31}, "Ta": {"effective_coordination_number": 4.81, "oxygen_bond_angstrom": 1.924, "share_of_its_oxygens_on_Si": 0.15, "share_of_its_oxygens_on_Hf": 0.65}}, "Si_O_Si_bridges": 45, "oxygens_on_one_Si": 6, "O_O_bonds": 0}, "structure_from_the_learned_potentials": {"cell_angstrom": [10.5, 10.5, 29.0], "elements": "O Si Si O O Si Si O O Si O O Si O O O O O Si O O O O O O O O O Si O O Si O O O Si Si O O O Si O O O Si O O Si O O Si Si Si O Si O O O O Si O O Si Si Si O Si Si O O O O O O Hf O Hf Hf O O O O Hf Hf O Hf O O O O O O Hf Hf O O Hf Hf O O Hf O O Hf Hf O O O O Hf Hf O O Hf O O Hf O O O O O Hf O O Hf O Hf O Hf O O O O Hf O O O Hf O O O O Hf O O O O O O O O O Ta Ta O O Ba Ta Ta O O O O O Ta Ta O Ba", "tags": "0111010000010110100011110101010100000000111101111010001110010101110110011122112221212211122212112211221222211112112111221212121112222212112211211111111111111111111111111", "positions_angstrom": [[0.079, 10.281, 7.416], [10.273, 6.778, 11.19], [6.505, 5.81, 10.304], [1.193, 3.575, 9.574], [1.404, 2.57, 7.212], [6.884, 3.306, 8.895], [5.028, 10.358, 6.78], [2.867, 2.865, 5.102], [10.083, 4.404, 7.435], [9.795, 4.608, 5.824], [2.537, 8.238, 8.184], [8.279, 3.383, 9.819], [1.362, 2.436, 5.59], [5.609, 2.38, 12.308], [4.678, 0.377, 10.85], [9.0, 10.304, 5.256], [7.174, 6.981, 9.396], [5.268, 10.115, 8.359], [1.043, 3.939, 8.012], [8.203, 4.44, 5.473], [8.678, 9.099, 8.778], [5.34, 6.381, 11.235], [1.845, 5.686, 14.259], [8.978, 7.793, 11.049], [4.459, 1.349, 6.476], [0.829, 9.375, 9.753], [0.972, 0.906, 5.2], [4.188, 8.381, 10.198], [0.024, 10.211, 5.778], [1.37, 3.431, 12.177], [4.045, 9.175, 6.247], [4.911, 1.996, 10.882], [6.815, 3.069, 7.256], [0.403, 8.743, 5.257], [2.076, 5.134, 7.617], [9.358, 0.05, 8.468], [3.682, 5.298, 7.839], [0.218, 3.483, 5.063], [10.279, 6.094, 5.374], [7.656, 1.917, 5.137], [3.92, 6.816, 10.629], [0.485, 7.203, 12.583], [7.392, 5.164, 11.464], [1.617, 1.198, 10.725], [0.621, 7.326, 5.997], [3.686, 5.769, 9.412], [3.554, 2.851, 10.67], [5.175, 9.641, 9.927], [6.718, 9.299, 10.499], [2.228, 7.192, 5.786], [0.421, 0.112, 10.759], [4.264, 2.882, 5.948], [7.805, 0.562, 6.002], [8.265, 0.832, 7.547], [8.639, 4.167, 11.262], [5.971, 2.195, 9.652], [6.144, 4.729, 9.154], [6.435, 10.212, 5.998], [4.238, 3.925, 7.205], [1.972, 6.856, 13.146], [4.31, 6.599, 7.085], [0.821, 6.897, 9.958], [3.308, 7.849, 6.795], [1.918, 2.786, 10.803], [1.063, 8.044, 8.837], [9.682, 0.809, 9.841], [7.058, 3.302, 5.685], [7.91, 8.3, 9.931], [2.86, 6.583, 11.812], [5.545, 3.432, 5.068], [0.199, 7.421, 7.582], [9.873, 5.211, 11.156], [10.004, 7.782, 19.534], [5.139, 9.223, 15.269], [4.297, 3.714, 22.411], [0.415, 3.717, 23.885], [8.375, 0.083, 18.401], [5.837, 9.13, 19.745], [5.712, 5.469, 21.928], [3.182, 5.464, 22.123], [2.856, 0.213, 23.933], [6.975, 0.364, 19.964], [6.96, 1.963, 23.511], [1.07, 5.723, 16.375], [8.434, 5.464, 22.123], [6.961, 8.963, 23.511], [1.286, 9.848, 18.142], [9.435, 1.924, 18.261], [7.089, 3.392, 19.522], [8.106, 7.212, 23.935], [5.666, 3.717, 23.883], [5.709, 1.967, 21.926], [3.39, 3.577, 17.567], [1.712, 8.962, 23.513], [3.222, 0.517, 16.562], [7.671, 6.672, 16.262], [1.711, 5.463, 23.514], [4.298, 7.214, 22.412], [7.886, 3.927, 16.545], [4.574, 1.889, 18.17], [1.711, 1.963, 23.511], [0.415, 0.217, 23.884], [7.74, 5.76, 18.896], [9.548, 3.714, 22.411], [9.547, 7.216, 22.411], [0.414, 7.218, 23.887], [0.46, 1.968, 21.928], [9.216, 9.366, 17.157], [9.755, 0.097, 20.149], [0.371, 1.845, 19.792], [6.058, 5.202, 19.846], [3.184, 8.963, 22.123], [4.568, 9.477, 18.139], [8.944, 7.354, 17.635], [8.107, 0.213, 23.934], [1.789, 0.283, 20.357], [8.823, 3.986, 18.484], [4.622, 3.699, 20.336], [2.856, 7.211, 23.936], [3.183, 1.966, 22.122], [1.164, 1.705, 14.428], [8.433, 8.965, 22.123], [6.191, 5.441, 16.244], [2.857, 3.713, 23.937], [2.389, 7.913, 19.626], [9.547, 0.215, 22.41], [4.434, 0.269, 20.299], [5.731, 1.966, 19.85], [10.308, 4.228, 14.907], [4.296, 0.215, 22.41], [5.664, 0.218, 23.884], [0.462, 5.468, 21.929], [8.433, 1.965, 22.121], [5.664, 7.217, 23.887], [3.61, 6.885, 18.363], [0.461, 8.967, 21.927], [2.027, 2.314, 18.645], [9.863, 3.57, 20.233], [6.962, 5.463, 23.513], [5.712, 8.967, 21.928], [2.402, 5.317, 18.098], [4.984, 5.039, 18.136], [8.107, 3.713, 23.936], [3.005, 0.443, 18.7], [7.44, 8.606, 18.795], [5.089, 7.142, 16.952], [6.741, 0.572, 17.284], [2.633, 7.324, 16.53], [8.557, 1.711, 14.832], [5.035, 6.203, 14.623], [4.814, 3.698, 16.002], [10.324, 10.284, 12.174], [6.738, 4.202, 14.305], [5.184, 3.028, 14.19], [5.086, 0.215, 16.452], [3.464, 3.391, 13.713], [5.44, 1.324, 14.887], [8.013, 0.647, 12.474], [0.876, 9.013, 19.812], [8.551, 3.477, 14.746], [10.104, 5.301, 17.714], [8.737, 3.252, 12.6], [2.12, 3.789, 16.051], [2.733, 8.08, 13.946], [5.006, 7.129, 19.999], [1.538, 3.396, 14.124], [4.12, 7.63, 15.291], [10.464, 7.316, 16.223], [0.715, 9.807, 15.498]]}, "structure_after_r2SCAN": {"cell_angstrom": [10.5, 10.5, 29.0], "elements": "O Si Si O O Si Si O O Si O O Si O O O O O Si O O O O O O O O O Si O O Si O O O Si Si O O O Si O O O Si O O Si O O Si Si Si O Si O O O O Si O O Si Si Si O Si Si O O O O O O Hf O Hf Hf O O O O Hf Hf O Hf O O O O O O Hf Hf O O Hf Hf O O Hf O O Hf Hf O O O O Hf Hf O O Hf O O Hf O O O O O Hf O O Hf O Hf O Hf O O O O Hf O O O Hf O O O O Hf O O O O O O O O O Ta Ta O O Ba Ta Ta O O O O O Ta Ta O Ba", "tags": "0111010000010110100011110101010100000000111101111010001110010101110110011122112221212211122212112211221222211112112111221212121112222212112211211111111111111111111111111", "positions_angstrom": [[0.079, 10.281, 7.416], [10.321, 6.721, 11.162], [6.586, 5.739, 10.291], [1.198, 3.535, 9.548], [1.404, 2.57, 7.212], [6.912, 3.252, 8.865], [5.028, 10.358, 6.78], [2.867, 2.865, 5.102], [10.083, 4.404, 7.435], [9.795, 4.608, 5.824], [2.537, 8.238, 8.184], [8.332, 3.331, 9.72], [1.362, 2.436, 5.59], [5.83, 2.401, 12.031], [4.748, 0.315, 10.849], [9.0, 10.304, 5.256], [7.286, 6.87, 9.345], [5.268, 10.115, 8.359], [1.043, 3.939, 8.012], [8.203, 4.44, 5.473], [8.693, 9.079, 8.748], [5.44, 6.386, 11.194], [2.055, 5.516, 14.076], [9.031, 7.749, 11.02], [4.459, 1.349, 6.476], [0.831, 9.343, 9.736], [0.972, 0.906, 5.2], [4.221, 8.338, 10.152], [0.024, 10.211, 5.778], [1.495, 3.42, 12.056], [4.045, 9.175, 6.247], [4.991, 1.928, 10.726], [6.815, 3.069, 7.256], [0.403, 8.743, 5.257], [2.076, 5.134, 7.617], [9.358, 0.05, 8.468], [3.682, 5.298, 7.839], [0.218, 3.483, 5.063], [10.279, 6.094, 5.374], [7.656, 1.917, 5.137], [4.01, 6.773, 10.577], [0.566, 7.11, 12.554], [7.469, 5.067, 11.434], [1.648, 1.145, 10.67], [0.621, 7.326, 5.997], [3.754, 5.711, 9.396], [3.621, 2.755, 10.502], [5.215, 9.59, 9.9], [6.746, 9.192, 10.446], [2.228, 7.192, 5.786], [0.452, 0.066, 10.751], [4.264, 2.882, 5.948], [7.805, 0.562, 6.002], [8.265, 0.832, 7.547], [8.717, 4.085, 11.156], [6.013, 2.059, 9.473], [6.145, 4.64, 9.198], [6.435, 10.212, 5.998], [4.238, 3.925, 7.205], [2.085, 6.74, 13.034], [4.31, 6.599, 7.085], [0.859, 6.859, 9.929], [3.308, 7.849, 6.795], [1.995, 2.721, 10.705], [1.073, 8.02, 8.831], [9.679, 0.757, 9.871], [7.058, 3.302, 5.685], [7.963, 8.222, 9.881], [2.913, 6.471, 11.684], [5.545, 3.432, 5.068], [0.199, 7.421, 7.582], [9.924, 5.159, 11.089], [10.281, 7.544, 19.132], [5.467, 9.041, 14.87], [4.629, 3.469, 21.953], [0.747, 3.472, 23.427], [8.681, -0.116, 17.952], [6.155, 8.902, 19.303], [6.044, 5.224, 21.47], [3.515, 5.219, 21.665], [3.189, -0.032, 23.475], [7.301, 0.124, 19.534], [7.293, 1.718, 23.053], [1.372, 5.55, 16.146], [8.766, 5.22, 21.665], [7.294, 8.718, 23.053], [1.57, 9.618, 17.691], [9.744, 1.72, 17.834], [7.405, 3.18, 19.177], [8.438, 6.968, 23.477], [5.998, 3.472, 23.425], [6.042, 1.722, 21.468], [3.698, 3.39, 17.321], [2.044, 8.717, 23.055], [3.51, 0.272, 16.116], [7.98, 6.473, 15.804], [2.043, 5.218, 23.056], [4.63, 6.969, 21.954], [8.086, 3.73, 16.272], [4.882, 1.631, 17.712], [2.043, 1.718, 23.053], [0.748, -0.028, 23.426], [7.986, 5.563, 18.454], [9.881, 3.469, 21.953], [9.88, 6.971, 21.953], [0.747, 6.974, 23.429], [0.793, 1.723, 21.47], [9.471, 9.158, 16.699], [10.067, -0.142, 19.692], [0.686, 1.61, 19.354], [6.36, 4.971, 19.431], [3.516, 8.718, 21.665], [4.898, 9.29, 17.697], [9.211, 7.145, 17.229], [8.439, -0.032, 23.476], [2.095, 0.039, 19.914], [9.107, 3.769, 18.122], [4.893, 3.433, 19.845], [3.188, 6.966, 23.478], [3.515, 1.721, 21.664], [1.357, 1.535, 14.175], [8.765, 8.72, 21.665], [6.485, 5.278, 15.905], [3.189, 3.468, 23.479], [2.69, 7.725, 19.241], [9.879, -0.03, 21.952], [4.752, 0.042, 19.848], [6.054, 1.711, 19.393], [10.536, 4.036, 14.721], [4.629, -0.03, 21.952], [5.997, -0.027, 23.426], [0.794, 5.224, 21.471], [8.766, 1.72, 21.663], [5.997, 6.972, 23.428], [3.898, 6.661, 18.03], [0.794, 8.722, 21.469], [2.355, 2.066, 18.265], [10.199, 3.336, 19.809], [7.294, 5.218, 23.055], [6.044, 8.722, 21.47], [2.68, 5.104, 17.879], [5.263, 4.875, 17.759], [8.439, 3.468, 23.478], [3.296, 0.182, 18.253], [7.746, 8.385, 18.35], [5.405, 6.99, 16.614], [7.048, 0.418, 16.882], [2.941, 7.096, 16.262], [8.834, 1.527, 14.623], [5.237, 6.013, 14.293], [5.063, 3.506, 15.723], [10.408, 10.196, 12.178], [6.984, 4.066, 14.064], [5.41, 2.912, 13.923], [5.38, 0.054, 16.042], [3.659, 3.141, 13.471], [5.771, 1.164, 14.474], [8.014, 0.443, 12.424], [1.147, 8.794, 19.362], [8.799, 3.289, 14.493], [10.353, 5.128, 17.401], [8.894, 3.093, 12.42], [2.397, 3.611, 15.836], [2.891, 7.958, 13.779], [5.317, 6.919, 19.622], [1.766, 3.226, 13.96], [4.407, 7.466, 14.999], [10.78, 7.124, 15.89], [0.906, 9.627, 14.988]]}, "run_times": ["melt and quench of 2 cells with the learned potential PET-MAD, 64 runs (169 atoms): 2,035 to 5,130 s each on 4 vCPUs (AMD EPYC, Intel Xeon).", "r²SCAN relaxation, 128 runs (169 atoms): 124 to 1,449 s each on 16 vCPUs (AMD EPYC, Intel Xeon).", "HSE06 single point, 4 runs (169 atoms): 440 to 736 s each on 16 vCPUs (AMD EPYC, Intel Xeon)."]}